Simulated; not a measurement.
{"formula": "Ba4CuZn", "space_group": "P4/mmm", "property": "Bader charges", "method": {"name": "r²SCAN+rVV10, with Bader's analysis of the density", "program": "our DFT code", "known_error": "In our tests on over 100 crystals, our DFT code's and VASP's mean charges of an element differed by 0.01 e in the median, and by about 0.3 e at most, in perchlorates, where our DFT code's match a calculation with all the electrons."}, "notes": ["A Bader charge is not an oxidation state: in a salt it's usually smaller, and in an alloy it also counts how the atoms share the space.", "Our own script averages the atoms' charges, and gives any maximum of the density on a bond between two like atoms of a non-metal or metalloid to those atoms."], "caution": "Some of these results are doubtful; see the notes after them.", "structure": {"cell": {"a": 4.029, "c": 15.158}, "sites": [["Ba", "2g", 0, 0, 0.3724], ["Ba", "2h", 0.5, 0.5, 0.1211], ["Cu", "1a", 0, 0, 0], ["Zn", "1d", 0.5, 0.5, 0.5]], "relaxed_in": "r²SCAN+rVV10", "starting_structure": "a calculated one from the Alexandria database"}, "values": {"mean_charges_e": null}, "ground_state": {"method": "r²SCAN+rVV10", "program": "our DFT code", "energy_above_hull_meV_per_atom": 34, "magnetic_order": "ferromagnetic", "kind_of_order_is_decided_in_this_method": false}, "notes_on_the_results": {"notes": ["A run for this analysis departs from the ground state's: a moment differs by 0.71 μB. So one of the two isn't converged, or they are in different states. For that reason its figures, which follow, don't count as the crystal's values.", "Bader charges, in e, as each element's mean: Ba +0.73, Cu −1.46 and Zn −1.45.", "The atoms' regions have mean volumes, in Å³, of: Ba 41.4, Cu 38.7 and Zn 41.8.", "The remaining notes are on the crystal's structure and ground state.", "The magnetic order is undecided, since no order with opposed spins was tried. DFT often gives a metal weak moments that the real one lacks, so this one's may not be real."]}, "run_times": {"this_property": ["Our DFT code, r²SCAN+rVV10 single point with Bader charges, 2 runs (6 atoms, 392 k-points, spin-polarised): 92 to 96 s each on 16 vCPUs (AMD EPYC)."]}}